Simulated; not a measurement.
{"formula": "GdScO3", "space_group": "R-3c", "property": "orbital make-up of the electronic states", "method": {"name": "r²SCAN, with Löwdin's projections of the states", "program": "our DFT code", "known_error": "In our tests on 61 crystals, our DFT code and VASP agreed within 0.05 eV on a centre and 1 point on a share nine times in ten, but another choice of orbitals often changes a share by 10 to 60% of itself, and typically moves a centre by 0.1 eV, or by 0.3 for an early metal's d and 0.7 for a metal's p."}, "notes": ["Our DFT code projects the states on free atoms' orbitals, made orthogonal by Löwdin's method, and our own script averages over energy, so counts and shares are approximate.", "A shell's centre is the mean energy of the middle 80% of its filled states, over all its element's atoms, and its marks are the means around their 10% and 90% points. Its count includes its share of the bonds, so a formally empty shell has one too.", "What a shell has below the lowest energy that is counted, as in the 2s bands of N, O and F, is left out, so its count can be short.", "r²SCAN puts Gd's filled 4f states about 3 eV too high, and its empty ones too low.", "Energies are from the valence-band top, and states are counted down to −12 eV. A shell may have gaps between its marks, so its centre is a mean and needn't be a level. Weight in a distant band can pull a mark far out, and the centre too.", "The shares of the highest filled and the lowest empty state are means over any states that are degenerate with them. Those within 0.3 eV can differ, since a flatter band nearby can outweigh that state.", "The rest of the states lies in shells that aren't named, such as most elements' outer s, or in no orbital, as between the atoms. Most metals' empty p shells aren't projected on, so their neighbours' counts and shares take in part of that weight.", "The d shells of Gd and Sc are wide enough to take in part of the neighbours' states, so their weight in the filled states can be too high.", "These states are calculated without spin–orbit coupling, which would split Gd 4f.", "The remaining notes are on the crystal's structure and ground state.", "The gap in r²SCAN is typically 20 to 30% too narrow, by our tests.", "r²SCAN can choose the wrong magnetic order, or give one to a crystal that really has none."], "values": {"filled_shells": {"Gd 5d": {"electrons_per_atom": 1.2, "centre_eV": -2.4, "lower_mark_eV": -3.5, "upper_mark_eV": -1.0}, "Gd 4f": {"electrons_per_atom": 7.1, "centre_eV": -2.82, "lower_mark_eV": -3.1, "upper_mark_eV": -2.2}, "Sc 3d": {"electrons_per_atom": 1.2, "centre_eV": -2.52, "lower_mark_eV": -3.5, "upper_mark_eV": -1.2}, "O 2p": {"electrons_per_atom": 4.9, "centre_eV": -1.88, "lower_mark_eV": -3.3, "upper_mark_eV": -0.6}}, "shares_within_0.3_eV_of_the_valence_band_top_percent": {"O 2p": 95, "Sc 3d": 1, "Gd 4f": 1, "Gd 5d": 1, "the rest": 2}, "shares_within_0.3_eV_of_the_conduction_band_bottom_percent": {"Gd 4f": 95, "Sc 3d": 2, "Gd 5d": 1, "O 2p": 1, "the rest": 1}, "shares_of_the_highest_filled_state_percent": {"O 2p": 98, "Gd 4f": 1, "the rest": 1}, "shares_of_the_lowest_empty_state_percent": {"Gd 4f": 92, "Sc 3d": 7, "O 2p": 1, "the rest": 1}}, "structure": {"cell": {"a": 5.67, "c": 13.604}, "sites": [["Gd", "6a", 0, 0, 0.25], ["Sc", "6b", 0, 0, 0], ["O", "18e", 0.3932, 0, 0.25]], "relaxed_in": "r²SCAN", "starting_structure": "a calculated one from the Open Quantum Materials Database"}, "ground_state": {"method": "r²SCAN", "program": "our DFT code", "energy_above_hull_meV_per_atom": 76, "magnetic_order": "antiferromagnetic"}, "notes_on_the_results": {"notes": ["The remaining notes are on the crystal's structure and ground state.", "The crystal lies 76 meV per atom above another structure of this formula, a measured one (COD 1539552) in space group Pnma."]}, "run_times": {"this_property": ["Our DFT code, r²SCAN single point with density of states (10 atoms, 6×6×6 k-mesh, 12×12×12 k-mesh for the density of states, spin-polarised): 42 s on 16 vCPUs (AMD EPYC)."]}}